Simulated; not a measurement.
{"formula": "LaIr2Ge2", "space_group": "P4/nmm", "property": "surface energy and work function", "of": {"face": "(1 0 1)", "terminations": ["IrGe, with IrGe at 0.51 Å and IrGe at 1.47 Å beneath it as cut", "2 La, with IrGe at 0.99 Å beneath it as cut"]}, "method": {"name": "r²SCAN on a slab", "program": "dft", "known_error": "In our r²SCAN tests, work functions were 0.2 eV too low on average and up to 0.7 (37 faces of 16 crystals), and five elements' mean surface energies within 21% of measurement; compounds' are untested."}, "notes": ["The surface stress is rough: in our test on one face of a metal, it went from 0.8 to 1.9 N/m with the mesh and the thickness.", "The cut breaks 16.9 La–Ge (3.28 to 3.30 Å), 16.9 La–Ir (3.26 to 3.37 Å), 8.5 Ir–Ge (2.50 to 2.52 Å) and 4.2 Ir–Ir (3.04 Å) bonds per nm², for the two new faces together.", "The slab's two sides differ, so its energy and stress are their means, and any pair of numbers is in the order of the terminations.", "The slab is bare and stoichiometric. A learned potential (PET-OMat) chose its cut and starting positions, from which r²SCAN relaxed it, with its middle held. A reconstruction may have been missed, and no other thickness was tried.", "The values leave out spin–orbit coupling."], "values": {"mean_surface_energy_J_per_m2": 1.47, "work_function_eV": [4.96, 2.25], "mean_tensile_surface_stress_averaged_over_directions_N_per_m": 1.4, "outer_atoms_move_out_from_slab_middle_A": [{"Ge": 0.02, "Ir": -0.48}, {"La": -0.29}]}, "structure": {"origin_choice": 2, "cell": {"a": 4.293, "c": 10.15}, "sites": [["La", "2c", 0.25, 0.25, 0.2562], ["Ir", "2a", 0.75, 0.25, 0], ["Ir", "2c", 0.25, 0.25, 0.6266], ["Ge", "2b", 0.75, 0.25, 0.5], ["Ge", "2c", 0.25, 0.25, 0.8706]], "relaxed_in": "r²SCAN", "starting_structure": "a calculated one from the Materials Project", "slab": {"atoms": 30, "thickness_A": 11.9, "surface_cell": {"a": 4.29, "b": 11.02, "gamma": 90.0}}}, "ground_state": {"method": "r²SCAN", "program": "dft", "energy_above_hull_meV_per_atom": 0, "magnetic_order": "none"}, "notes_on_the_results": {"notes": ["Another cut of this face gives 1.41 J/m².", "Another cut of this face gives 1.42 J/m²."]}, "run_times": {"this_property": ["The learned potential PET-OMat, first guess at the structure, which DFT may not use (10 atoms): 7 s on 4 vCPUs (Intel Xeon).", "The learned potential PET-OMat, screening and relaxations of candidate slabs, 4 runs (at most 112 atoms): from 38 s (1 face) to 3.8 min (13 faces) on 16 vCPUs, summing to 6.2 min.", "r²SCAN relaxation in a fixed cell, 6 runs (cell with vacuum): from 26 s (20 atoms, 81 k-points, 6 steps) to 2.8 min (60 atoms, 20 k-points, 6 steps) on 16 vCPUs (AMD EPYC), summing to 7.4 min.", "r²SCAN single point, 11 runs: from 10 s (10 atoms, 1,183 k-points) to 2.8 min (60 atoms, 35 k-points, cell with vacuum) on 16 vCPUs (AMD EPYC), summing to 8.0 min.", "Together these used 5.8 vCPU-hours.", "These runs were for 6 cuts of its faces together."]}}